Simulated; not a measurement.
{"formula": "C4H6Mn2O6", "space_group": "P2_1/c", "property": "lattice thermal conductivity", "of": {"temperature_K": 300}, "method": {"name": "the phonons' Boltzmann equation with three-phonon, four-phonon and isotope scattering but none by spins, and wave-like tunnelling between branches, on forces from r²SCAN+U+rVV10", "program": "The DFT code, phono3py 4.13 and FourPhonon 1.3, with our own scripts for the force constants", "known_error": "In our tests near 300 K, some in PBEsol, crystals that were too anharmonic for this method or had imaginary modes came out at 0.3 to 4 times the measured value."}, "notes": ["The forces are those of the antiferromagnetic state that was calculated, at 0 K. Heat that the spins carry is left out, and so is their scattering of phonons. That scattering would lower the lattice's part, above all where the spins are disordered. In our test at 300 K, MnF₂, MnO and MnTe, and NiO and Fe₂O₃ with a U, came out at 0.7 to 1.4 times their measured conductivities, but Cr₂O₃ at 3.4 times.", "An element's sites are numbered in the order in which the structure lists them.", "Wavevectors q are in the reciprocal axes of the conventional cell.", "The remaining notes are on the crystal's structure and ground state.", "In our tests on oxides of divalent Mn or Ni, the gap in r²SCAN with a U was mostly too narrow, by up to 1.8 eV.", "r²SCAN+U+rVV10 can choose the wrong magnetic order, or give one to a crystal that really has none."], "caution": "Some of these results are doubtful; see the notes after them.", "values": {"conductivity_W_per_m_K": null}, "structure": {"cell": {"a": 7.911, "b": 7.407, "c": 5.836, "beta": 92.06}, "sites": [["Mn", "4e", 0.0267, 0.1017, 0.2571], ["H", "4e", 0.194, 0.6851, 0.9247], ["H", "4e", 0.4357, 0.6917, 0.55], ["H", "4e", 0.4926, 0.5297, 0.7585], ["C", "4e", 0.3009, 0.1414, 0.9113], ["C", "4e", 0.4816, 0.0762, 0.9154], ["O", "4e", 0.0746, 0.6596, 0.9097], ["O", "4e", 0.1842, 0.0263, 0.9448], ["O", "4e", 0.2736, 0.1945, 0.3725]], "relaxed_in": "r²SCAN+U+rVV10 (U = 1.7 eV on Mn)", "starting_structure": "a measured one from the Crystallography Open Database"}, "ground_state": {"method": "r²SCAN+U+rVV10", "program": "dft", "energy_above_hull_meV_per_atom": 76, "magnetic_order": "antiferromagnetic"}, "notes_on_the_results": {"notes": ["The conductivity isn't settled, since the calculation gives its phonons a mean width of 28.2% of their frequencies, counting none as over 100%, which is too wide for the method, whose limit is 8%. That width may be the method's error, since the crystal has stiff bonds, with phonons up to 3794 cm⁻¹, and where such bonds swing, as in a molecular ion, this method can overstate four-phonon scattering. Without four-phonon scattering, whose calculated rates are unsure once they are so high, the mean width would be 2.9%. The fitted force constants give no imaginary phonon.", "The solution itself came to 1.79 W/(m K), as a mean over directions. That and the figures below may be far off, and count as no values. In our tests, crystals that were too anharmonic mostly came out at 0.4 to 0.9 times their measured conductivities, but CuI at 4 times. The force constants were fitted to the forces in 70 randomly displaced supercells, with Born charges found by perturbation theory with PBEsol+U, on the crystal as relaxed in that, with a U of 3.9 eV on Mn.", "By direction, the solution came to 1.89 W/(m K) along a, 1.82 along b and 1.64 along c, and its principal values are 1.60, 1.82 and 1.94. The lowest lies 21° from c.", "The heat capacity is 2.22 MJ/(m³ K). In displacements as large as classical thermal motion's, the cubic forces are 14% of the harmonic ones. The strongest bonds set that figure, which says little of a loosely held atom. Over all the modes, most of which carry little heat, the phonons' widths are on average 28.2% of their frequencies, and would be 2.9% without four-phonon scattering. Four-phonon collisions make 56% of the scattering of those that carry the heat.", "Half of the heat is carried by phonons below 53 cm⁻¹, and nine tenths below 300, in a spectrum that reaches 3794 and whose widest gap runs from 1618 to 3001. Half is carried by free paths of over 3.4 nm, in modes that hold 0.70% of the heat capacity. Half is carried by phonons that are faster than 2.4 km/s, and half by those that live longer than 1.4 ps. These medians follow whichever modes still carry the heat, so more scattering can raise them.", "By frequency, in steps of 50 cm⁻¹ from zero, the shares of the heat are 48, 27, 3, 5, 4, 5 and 6%, with 4% above 350. By branch, counted from the lowest at each wavevector, the first 6 carry 29, 25, 17, 2, 1 and 1%, and the other 102 together 26%.", "These are the 8 modes with the largest shares of the heat on this mesh of 125 wavevectors, each with its number of equivalent wavevectors, its frequency, speed and lifetime, and their joint share: branch 1 at q = (0, 0, 1/5), ×2, 25 cm⁻¹, 3.2 km/s, 5.0 ps, 6.2%; branch 3 at q = (0, 0, 1/5), ×2, 53 cm⁻¹, 4.4 km/s, 2.5 ps, 5.8%; branch 2 at q = (1/5, 0, 0), ×2, 29 cm⁻¹, 3.2 km/s, 6.6 ps, 5.6%; branch 2 at q = (1/5, 1/5, 0), ×4, 31 cm⁻¹, 2.6 km/s, 4.5 ps, 4.8%; branch 1 at q = (0, 1/5, 0), ×2, 24 cm⁻¹, 2.6 km/s, 7.0 ps, 4.4%; branch 2 at q = (0, 1/5, 0), ×2, 33 cm⁻¹, 3.6 km/s, 2.7 ps, 3.1%; branch 3 at q = (0, 1/5, 0), ×2, 49 cm⁻¹, 5.0 km/s, 1.2 ps, 2.8%; branch 1 at q = (1/5, 0, −1/5), ×2, 34 cm⁻¹, 3.5 km/s, 2.2 ps, 2.6%. The modes nearest Γ also stand for the longer waves that the mesh misses, so their shares, and those of the lowest frequencies, depend on the mesh. The four-phonon rates are sampled at random, so the lifetime and share of a mode that is scattered mostly that way can be far off.", "It would be 64% higher without four-phonon scattering, the same with one isotope of each element, and the same by relaxation times. Tunnelling between modes gives 80% of it, or 1.4 W/(m K), which is left out of the shares of the heat above. Our own correction for the longest sound waves, which phono3py's mesh samples poorly, gives 4% of the conductivity. In grains of 100 nm, whose walls scatter every phonon, it is 1.76 W/(m K), or 98% as much. That includes 1.4 W/(m K) of tunnelling, which was calculated again with the walls' scattering added to the modes' widths. Of the heat in those grains, tunnelling aside, half is carried below 53 cm⁻¹ and nine tenths below 309, and the lowest three branches carry 68%. With tunnelling, the conductivity within such a grain is 1.86 W/(m K) along a, 1.80 along b and 1.62 along c. Tunnelling isn't calculated again for the mean values without four-phonon scattering and with one isotope of each element, but is held at 1.4 W/(m K).", "By the fitted force constants, the lowest optical mode at Γ is 75 cm⁻¹, with 49% of its kinetic energy on Mn, 27% on C (22% on C2) and 16% on O; and the lowest mode of the waves that double the cell, at q = (1/2, 0, 0), is 34 cm⁻¹, moving the atoms mostly along c, with 53% of its kinetic energy on Mn and 40% on O (15% on O1 and 13% on O3). Under 40 cm⁻¹ the fit can be off by tens of cm⁻¹, and can hide a weak instability. A mode can be low because its atoms are heavy, so these shares needn't show which atom is held most loosely.", "At 300 K its phonons are strongly damped. Heat then also shifts their frequencies, which is left out, and can change the value by a third or more. The widths and the four-phonon share may be too high, and the conductivity too low, since the crystal has stiff bonds, with phonons up to 3794 cm⁻¹, and where such bonds swing, as in a molecular ion, this method can overstate four-phonon scattering. Hydrogen's zero-point motion is large, and its effect on the force constants is left out. In our test, r²SCAN gave LiH 1.5 times its measured conductivity, and NaH 3 times a pressed pellet's.", "A separate calculation of its harmonic spectrum, by frozen waves, found no imaginary mode at its own wavevectors."]}, "run_times": {"this_property": ["Drawing of randomly displaced supercells: 5 s on 4 vCPUs (AMD EPYC).", "r²SCAN+U+rVV10 single point, 74 runs (spin-polarised): from 13 s (108 atoms, 4 k-points) to 71 s (180 atoms, 4 k-points) on 16 vCPUs (AMD EPYC), summing to 33 min.", "PBEsol+U single point, 2 runs (36 atoms, spin-polarised): 9 s (36 k-points) and 23 s (120 k-points) on 16 vCPUs (AMD EPYC).", "PBEsol+U relaxation (36 atoms, 36 k-points, spin-polarised, 10 steps): 26 s on 16 vCPUs (Intel Xeon).", "PBEsol+U single point with band energies, 4 runs (36 atoms, 120 k-points, spin-polarised): from 21 s (bands at 15 k-points) to 45 s (bands at 108 k-points) on 16 vCPUs (AMD EPYC), summing to 1.9 min.", "PBEsol+U DFPT permittivity and Born charges with their ground state (36 atoms, 36 k-points, further k-points of its own for the field's response, spin-polarised): 51 s on 16 vCPUs (AMD EPYC).", "phono3py and FourPhonon, phonon Boltzmann transport with three-phonon scattering and randomly sampled four-phonon processes, after a fit of force constants to given forces (36 atoms, 125 three-phonon q-points): 12 min on 16 vCPUs (AMD EPYC).", "Together these used 13 vCPU-hours."]}}